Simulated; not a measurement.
{"formula": "Sm2O3", "space_group": "C2/m", "property": "relaxed structure and ground state", "method": {"name": "r²SCAN+D4", "program": "our DFT code", "in_general": "The crystal is relaxed with density functional theory in our DFT code, a plane-wave PAW code, using r²SCAN+D4, with spin. That is r²SCAN, a meta-GGA functional, with the D4 correction for dispersion forces. DFT starts from a learned potential's guess (PET-MAD or PET-OMat) where that lies near the starting structure, and from the starting structure too where the guess goes far. A few collinear magnetic orders are tried wherever a moment survives, and the relaxation keeps the starting symmetry unless such an order lowers it. All this is at 0 K, for perfectly ordered crystals, without zero-point energy, spin–orbit coupling or a Hubbard U. D4 adds an attraction between pairs of atoms, whose strength goes by their elements, their numbers of neighbours and their estimated charges, and a term for triples. For many elements the pairs' strength can change abruptly with the number of neighbours, which put steps of up to 40 meV per atom in the energies of their measured crystals as we scaled the cells. Such steps turned up with Be, Na, Mg, K, Ca, Cr, Mn, Fe, Co, Ni, Rb, Sr, Tc, Ru, Pd, In, Sn, Cs, Ba, Eu, Re, Os, Tl and Pb, though seldom with some of them. Smaller ones, of up to about 7 meV per atom, also turned up with some of the other elements, most often Mo and W.", "caveats": ["Holding 4f in the core leaves false steps in formation energy. Beyond La's own error against measurement, our sesquioxides in plain r²SCAN are bound too weakly by 0.4 eV for each Pr, 0.25 for Nd and 0.1 for Sm, and too strongly by up to 0.1 for Tb to Er and 0.2 for Tm.", "The steps are smaller in alloys. The energy above competing phases mostly cancels these steps. A frozen 4f shell overstates the lanthanides' contraction. In our r²SCAN tests against measured cells, insulators' volumes were typically 2% too large with Pr or Nd and 1 to 2% too small with Dy to Tm, against 0.5% too large with Y, La or Lu.", "Our PAW files hold the 4f electrons of Sm in the core, as those of a trivalent ion, so its 4f moments and levels are left out unless a method treats that shell by name."]}, "notes": ["Sm is calculated as trivalent, with its 4f electrons held in the core, so their moment and levels are left out. Its PAW file is pslibrary's, regenerated by Quantum ESPRESSO 7.5's atomic code with an added f projector that was set by agreement with VASP.", "Holding 4f in the core leaves false steps in formation energy. Beyond La's own error against measurement, our sesquioxides in plain r²SCAN are bound too weakly by 0.4 eV for each Pr, 0.25 for Nd and 0.1 for Sm, and too strongly by up to 0.1 for Tb to Er and 0.2 for Tm. Gd's and Lu's, with 4f in the valence, are 0.15 and 0.2 too weak on that scale. The steps are smaller in alloys. The energy above competing phases mostly cancels these steps. A frozen 4f shell overstates the lanthanides' contraction. In our r²SCAN tests against measured cells, insulators' volumes were typically 2% too large with Pr or Nd and 1 to 2% too small with Dy to Tm, against 0.5% too large with Y, La or Lu."], "values": {"volume_Å3_per_atom": 14.86, "density_g_per_cm3": 7.8, "band_gap_eV": 4.3, "least_direct_gap_eV": 4.42, "magnetic_order_without_4f_moments": "none"}, "structure": {"cell": {"a": 14.183, "b": 3.609, "c": 8.837, "beta": 99.83}, "sites": [["Sm", "4i", 0.1348, 0, 0.4879], ["Sm", "4i", 0.1902, 0, 0.1377], ["Sm", "4i", 0.4661, 0, 0.1882], ["O", "2a", 0, 0, 0], ["O", "4i", 0.0267, 0, 0.6557], ["O", "4i", 0.2969, 0, 0.3736], ["O", "4i", 0.3248, 0, 0.0276], ["O", "4i", 0.371, 0, 0.7149]], "relaxed_in": "r²SCAN+D4", "starting_structure": "a measured one from the Crystallography Open Database", "before_relaxation": {"space_group": "C2/m", "cell": {"a": 14.197, "b": 3.627, "c": 8.856, "beta": 99.99}, "sites": [["Sm", "4i", 0.1346, 0, 0.49], ["Sm", "4i", 0.19, 0, 0.1378], ["Sm", "4i", 0.4663, 0, 0.1879], ["O", "2a", 0, 0, 0], ["O", "4i", 0.0259, 0, 0.6562], ["O", "4i", 0.2984, 0, 0.3738], ["O", "4i", 0.325, 0, 0.0265], ["O", "4i", 0.3711, 0, 0.7136]]}}, "measured": ["Measured at an unlisted temperature: a = 14.197 Å, b = 3.627 Å, c = 8.856 Å and β = 99.99° (Schleid and Meyer, Journal of the Less-Common Metals 149, 73, 1989; COD 1530724). The relaxed volume is 0.8% smaller. In the measured cell, the relaxed fractional coordinates put every atom within 0.03 Å of its measured place."], "notes_on_the_results": {"notes": ["Relaxed Sm₂O₃: space group C2/m, 15 atoms in the primitive cell, 14.86 Å³ per atom, 7.80 g/cm³", "Neighbours: Sm1 and Sm2 have 7 O at 2.29 to 2.76 Å. Sm3 has 7 O (6 at 2.25 to 2.55 and 1 at 3.13 Å). O1 has 6 Sm (4 at 2.55 and 2 at 2.76 Å). O2 has 4 Sm (2 at 2.26, 1 at 2.31 and 1 at 2.42 Å). O3 has 5 Sm (3 at 2.30 to 2.36, 1 at 2.67 and 1 at 3.13 Å). O4 has 4 Sm (1 at 2.25, 1 at 2.29 and 2 at 2.31 Å). O5 has 5 Sm (1 at 2.32, 2 at 2.47 and 2 at 2.54 Å). The shortest Sm–Sm distance is 3.32 Å.", "Formation energy: −3.771 eV per atom, from rhombohedral Sm (space group R-3m) and O₂ molecules.", "Magnetism: no moments survive from a start with parallel spins. Sm's 4f moment is left out, since its 4f electrons are held in the core.", "Band gap (r²SCAN+D4): 4.30 eV, indirect, from Γ to the zone-boundary point k = (1, 0, 0). The least direct gap is 4.42 eV, at a point near k = (0.88, 0, −0.06). Here k is in the reciprocal axes of the conventional cell."]}, "run_times": {"this_calculation": ["Our DFT code, r²SCAN+D4 single point (15 atoms, 60 k-points, spin-polarised): 35 s on 4 vCPUs (Intel Xeon).", "Our DFT code, r²SCAN+D4 single point (15 atoms, 200 k-points): 4 s on 16 vCPUs (AMD EPYC).", "Our DFT code, r²SCAN+D4 relaxation (15 atoms, 60 k-points, 6 steps): 11 s on 16 vCPUs (AMD EPYC).", "Our DFT code, r²SCAN+D4 single point with band energies (15 atoms, 60 k-points, bands at 88 k-points): 6 s on 16 vCPUs (AMD EPYC).", "Our DFT code, r²SCAN+D4 single point with band energies, 2 runs (15 atoms, 60 k-points): 11 s (bands at 32 k-points) and 21 s (bands at 11 k-points) on 4 vCPUs.", "Together these used 10 vCPU-minutes."]}}